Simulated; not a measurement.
{"formula": "K3LaBi2Te6", "space_group": "C2/m", "property": "Bader charges", "method": {"name": "r²SCAN+rVV10, with Bader's analysis of the density", "program": "our DFT code", "known_error": "In our tests on over 100 crystals, our DFT code's and VASP's mean charges of an element differed by 0.01 e in the median, and by about 0.3 e at most, in perchlorates, where our DFT code's match a calculation with all the electrons."}, "notes": ["A Bader charge is not an oxidation state: in a salt it's usually smaller, and in an alloy it also counts how the atoms share the space.", "Our own script averages the atoms' charges, and gives any maximum of the density on a bond between two like atoms of a non-metal or metalloid to those atoms.", "The values leave out spin–orbit coupling.", "The remaining notes are on the crystal's structure and ground state.", "Without spin–orbit coupling, the gap in r²SCAN+rVV10 of a compound of Pb, Bi or Po can be far wider than the real one, as it is in PbTe and Bi₂Te₃.", "With spin–orbit coupling a gap in r²SCAN+rVV10 is usually too narrow, so it needn't be nearer the real one than the gap without."], "values": {"mean_charges_e": {"K": 0.79, "La": 1.76, "Bi": 0.91, "Te": -0.99}, "mean_basin_volumes_Å3": {"K": 22.7, "La": 23.9, "Bi": 26.7, "Te": 50.0}}, "structure": {"cell": {"a": 7.949, "b": 13.77, "c": 8.559, "beta": 108.06}, "sites": [["K", "2a", 0, 0, 0], ["K", "4g", 0, 0.3347, 0], ["La", "2d", 0, 0.5, 0.5], ["Bi", "4h", 0, 0.167, 0.5], ["Te", "4i", 0.2312, 0, 0.7168], ["Te", "8j", 0.243, 0.3294, 0.7171]], "relaxed_in": "r²SCAN+rVV10", "starting_structure": "a calculated one from the Alexandria database"}, "ground_state": {"method": "r²SCAN+rVV10", "program": "our DFT code", "energy_above_hull_meV_per_atom": 7, "magnetic_order": "none"}, "run_times": {"this_property": ["Our DFT code, r²SCAN+rVV10 single point with Bader charges (12 atoms, 100 k-points): 21 s on 16 vCPUs (Intel Xeon)."]}}